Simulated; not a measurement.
{"formula": "IrPd2Sb6", "space_group": "P-31m", "property": "Bader charges", "method": {"name": "r²SCAN, with Bader's analysis of the density", "program": "our DFT code", "known_error": "In our tests on over 100 crystals, our DFT code's and VASP's mean charges of an element differed by 0.01 e in the median, and by about 0.3 e at most, in perchlorates, where our DFT code's match a calculation with all the electrons."}, "notes": ["A Bader charge is not an oxidation state: in a salt it's usually smaller, and in an alloy it also counts how the atoms share the space.", "Our own script averages the atoms' charges, and gives any maximum of the density on a bond between two like atoms of a non-metal or metalloid to those atoms.", "Electrons between the atoms, as in an electride, count as an atom's unless the density has a maximum there.", "The values leave out spin–orbit coupling."], "structure": {"cell": {"a": 6.831, "c": 5.235}, "sites": [["Ir", "1a", 0, 0, 0], ["Pd", "2d", "1/3", "2/3", 0.5], ["Sb", "6k", 0.352, 0, 0.2205]], "relaxed_in": "r²SCAN", "starting_structure": "a calculated one from the Alexandria database"}, "values": {"mean_charges_e": {"Ir": -0.82, "Pd": -0.59, "Sb": 0.33}, "mean_basin_volumes_Å3": {"Ir": 24.0, "Pd": 19.4, "Sb": 24.8}}, "ground_state": {"method": "r²SCAN", "program": "our DFT code", "energy_above_hull_meV_per_atom": 107, "magnetic_order": "none"}, "run_times": {"this_property": ["Our DFT code, r²SCAN single point with Bader charges (9 atoms, 640 k-points): 67 s on 4 vCPUs (Intel Xeon)."]}}